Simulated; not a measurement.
{"formula": "BiGeSbO6", "space_group": "P-31c", "property": "band gap", "method": {"name": "HSE06, without phonons or spin–orbit coupling, but for the values that name the coupling", "program": "dft", "known_error": "In our tests on 56 compounds of Tl, Pb or Bi, HSE06 without spin–orbit coupling missed the measured gap by 0.5 eV on average, and was usually too wide."}, "notes": ["HSE06's band edges were sought on its k-mesh, at points where the ground state's bands lie at or near their edges, and where its own levels pointed to a narrower gap. So a place that symmetry doesn't fix is usually taken from those bands, and is only rough.", "The change that spin–orbit coupling makes to the gap is from HSE06 made self-consistent with it.", "In our tests on 16 gaps under 4 eV, HSE06 with the coupling was 0.2 eV narrower than measured on average, and it can be 1 eV narrower in an ionic crystal.", "Coordinates of k are in the reciprocal axes of the conventional cell."], "structure": {"cell": {"a": 5.139, "c": 10.026}, "sites": [["Bi", "2b", 0, 0, 0], ["Ge", "2c", "1/3", "2/3", 0.25], ["Sb", "2d", "2/3", "1/3", 0.25], ["O", "12i", 0.0121, 0.378, 0.1433]], "relaxed_in": "r²SCAN", "starting_structure": "a calculated one from the Alexandria database"}, "values": {"band_gap_eV": 3.73, "gap_type": "indirect", "valence_top_at": "near k = (0.33, 0.33, 0.35)", "conduction_bottom_at": "Γ", "least_direct_gap_eV": 4.17, "least_direct_gap_at": "Γ", "band_gap_with_spin_orbit_eV": 3.18, "least_direct_gap_with_spin_orbit_eV": 3.5}, "ground_state": {"method": "r²SCAN", "program": "dft", "energy_above_hull_meV_per_atom": 3, "band_gap_eV": 3.02, "band_gap_with_spin_orbit_eV": 2.52, "magnetic_order": "none"}, "run_times": {"this_property": ["HSE06 single point with band energies, 2 runs (18 atoms, 32 k-points): 26 s (bands at 1 k-point) and 29 s (bands at 4 k-points) on 16 vCPUs (AMD EPYC).", "HSE06+SOC single point with band energies (18 atoms, 32 k-points, bands at 1 k-point): 1.8 min on 32 vCPUs (AMD EPYC).", "Together these used 72 vCPU-minutes."]}}